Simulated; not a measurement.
{"formula": "LaPd5Si2", "space_group": "Immm", "property": "Bader charges", "method": {"name": "r²SCAN, with Bader's analysis of the density", "program": "our DFT code", "known_error": "In our tests on over 100 crystals, our DFT code's and VASP's mean charges of an element differed by 0.01 e in the median, and by about 0.3 e at most, in perchlorates, where our DFT code's match a calculation with all the electrons."}, "notes": ["Sites are numbered by element in the order of the structure's list, and are given only where an element's atoms differ by 0.05 e or more.", "A Bader charge is not an oxidation state: in a salt it's usually smaller, and in an alloy it also counts how the atoms share the space.", "Our own script averages the atoms' charges, and gives any maximum of the density on a bond between two like atoms of a non-metal or metalloid to those atoms.", "Electrons between the atoms, as in an electride, count as an atom's unless the density has a maximum there."], "values": {"mean_charges_e": {"La": 1.63, "Pd": -0.56, "Si": 0.59}, "charges_of_unlike_sites_e": {"Pd1": -0.52, "Pd2": -0.57}, "mean_basin_volumes_Å3": {"La": 21.1, "Pd": 18.1, "Si": 12.2}}, "structure": {"cell": {"a": 3.95, "b": 7.029, "c": 9.798}, "sites": [["La", "2a", 0, 0, 0], ["Pd", "2d", 0.5, 0, 0.5], ["Pd", "8l", 0, 0.1948, 0.3466], ["Si", "4j", 0.5, 0, 0.2587]], "relaxed_in": "r²SCAN", "starting_structure": "a calculated one from the Open Quantum Materials Database"}, "ground_state": {"method": "r²SCAN", "program": "our DFT code", "energy_above_hull_meV_per_atom": 26, "magnetic_order": "none"}, "run_times": {"this_property": ["Our DFT code, r²SCAN single point with Bader charges (8 atoms, 640 k-points): 36 s on 4 vCPUs (Intel Xeon)."]}}